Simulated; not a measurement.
{"formula": "CaAlSiN3", "space_group": "Cc", "property": "relaxed structure and ground state", "method": {"name": "SCAN", "program": "VASP 6.6.1", "in_general": "The crystal is relaxed with density functional theory in VASP, a plane-wave PAW code, using SCAN, a meta-GGA functional, with spin. DFT starts from a learned potential's guess (PET-MAD or PET-OMat) where that lies near the starting structure, and from the starting structure too where the guess goes far. A few collinear magnetic orders are tried wherever a moment survives, and the relaxation keeps the starting symmetry unless such an order lowers it. All this is at 0 K, for perfectly ordered crystals, without zero-point energy, spin–orbit coupling, a Hubbard U or long-range dispersion forces. VASP gives the energies, forces and stresses, and our own optimiser moves the atoms and the cell, with the stress corrected for the finite cutoff.", "caveats": ["Al and Si are usually mixed on one site. Here they are ordered, in Cc."]}, "values": {"volume_Å3_per_atom": 11.62, "density_g_per_cm3": 3.27, "formation_energy_eV_per_atom": -1.548, "band_gap_eV": 3.81, "least_direct_gap_eV": 3.84, "magnetic_order": "none"}, "structure": {"cell": {"a": 9.83, "b": 5.637, "c": 5.031, "beta": 90.12}, "sites": [["Ca", "4a", 0, 0.1872, 0], ["Al", "4a", 0.1764, 0.3406, 0.4675], ["Si", "4a", 0.3278, 0.1571, 0.9724], ["N", "4a", -0.0051, 0.2532, 0.507], ["N", "4a", 0.2163, 0.3604, 0.1045], ["N", "4a", 0.2921, 0.1157, 0.6305]], "relaxed_in": "SCAN", "starting_structure": "a guess, made by putting its elements into the structure of NaSi2N3 from the Materials Project", "before_relaxation": {"space_group": "Cc", "cell": {"a": 9.791, "b": 5.683, "c": 5.047, "beta": 90}, "sites": [["Ca", "4a", 0, 0.1641, 0], ["Al", "4a", 0.1707, 0.3461, 0.4715], ["Si", "4a", 0.3293, 0.1539, 0.9715], ["N", "4a", 0, 0.2733, 0.5141], ["N", "4a", 0.2191, 0.3747, 0.124], ["N", "4a", 0.2809, 0.1253, 0.624]]}}, "notes_on_the_results": {"notes": ["Relaxed CaAlSiN₃: space group Cc, 12 atoms in the primitive cell, 11.62 Å³ per atom, 3.27 g/cm³", "Neighbours: Ca has 6 N (5 at 2.40 to 2.58 and 1 at 3.16 Å), 1 Al at 3.04 Å and 4 Si at 3.05 to 3.26 Å [4 more N at 3.38 to 3.45 Å]. Al has 4 N (2 at 1.86, 1 at 1.87 and 1 at 1.89 Å) [AlN₄ tetrahedron, angles 105 to 114°]. Si has 4 N (1 at 1.72, 1 at 1.73 and 2 at 1.77 Å) [SiN₄ tetrahedron, angles 106 to 114°]. N1 has 1 Si at 1.73 Å, 1 Al at 1.86 Å (Si–N–Al 145°) and 4 Ca (3 at 2.48 to 2.58 and 1 at 3.16 Å). N2 has 1 Si at 1.72 Å, 2 Al at 1.86 and 1.87 Å and 1 Ca at 2.40 Å. N3 has 2 Si at 1.77 Å, 1 Al at 1.89 Å and 1 Ca at 2.42 Å. The shortest Si–Si distance is 3.08 Å, Al–Si 3.08 Å, Al–Al 3.09 Å and Ca–Ca 3.28 Å.", "Formation energy: −1.548 eV per atom, from fcc Ca (space group Fm-3m), fcc Al (space group Fm-3m), Si (space group Fd-3m) and N₂ molecules.", "Magnetism: no moments survive from a start with parallel spins.", "Band gap (SCAN): 3.81 eV, indirect, from a point near k = (0, 0, 0.17) to Γ. At their nearest, the two edges' k-points lie 0.21 Å⁻¹ apart. The least direct gap is 3.84 eV, at Γ. Here k is in the reciprocal axes of the conventional cell."]}, "run_times": {"this_calculation": ["The learned potential PET-MAD, first guess at the structure, which DFT may not use (12 atoms): 11 s on 4 vCPUs (AMD EPYC).", "VASP, SCAN single point, 2 runs (12 atoms): 2.3 min (36 k-points, spin-polarised, light settings) and 3.4 min (144 k-points) on 4 vCPUs (AMD EPYC).", "The learned potential PET-OMat, finite-difference Hessian to precondition DFT's relaxation (12 atoms): 15 s on 4 vCPUs (AMD EPYC).", "VASP, SCAN relaxation (12 atoms, 36 k-points, 4 steps): 11 min on 16 vCPUs (Intel Xeon).", "VASP, SCAN single point with band energies (12 atoms, 72 k-points, bands at 136 k-points): 3.3 min on 16 vCPUs (Intel Xeon).", "Together these used 4.2 vCPU-hours."]}}